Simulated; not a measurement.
{"formula": "CaRhIr", "space_group": "Imma", "property": "Bader charges", "method": {"name": "r²SCAN, with Bader's analysis of the density", "program": "our DFT code", "known_error": "In our tests on over 100 crystals, our DFT code's and VASP's mean charges of an element differed by 0.01 e in the median, and by about 0.3 e at most, in perchlorates, where our DFT code's match a calculation with all the electrons."}, "notes": ["A Bader charge is not an oxidation state: in a salt it's usually smaller, and in an alloy it also counts how the atoms share the space.", "Our own script averages the atoms' charges, and gives any maximum of the density on a bond between two like atoms of a non-metal or metalloid to those atoms.", "Electrons between the atoms, as in an electride, count as an atom's unless the density has a maximum there.", "The values leave out spin–orbit coupling."], "structure": {"cell": {"a": 5.206, "b": 5.362, "c": 7.6}, "sites": [["Ca", "4e", 0, 0.25, 0.6233], ["Rh", "4a", 0, 0, 0], ["Ir", "4c", 0.25, 0.25, 0.25]], "relaxed_in": "r²SCAN", "starting_structure": "a calculated one from the Alexandria database"}, "values": {"mean_charges_e": {"Ca": 1.36, "Rh": -0.56, "Ir": -0.8}, "mean_basin_volumes_Å3": {"Ca": 12.3, "Rh": 19.2, "Ir": 21.4}}, "ground_state": {"method": "r²SCAN", "program": "our DFT code", "energy_above_hull_meV_per_atom": 3, "magnetic_order": "none"}, "run_times": {"this_property": ["Our DFT code, r²SCAN single point with Bader charges (6 atoms, 10×10×10 k-mesh): 23 s on 4 vCPUs (AMD EPYC)."]}}